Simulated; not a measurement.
{"material": "monolayer MoSe₂ on V(100)", "family": "contacts to monolayer semiconductors", "design": {"channel": "MoSe2", "contact": "V", "face": "(100)"}, "system": "monolayer MoSe₂ on V(100)", "channel": "MoSe₂", "contact": "V", "contact_structure": "bcc", "contact_face": "(100)", "method": "One unstrained sheet on a slab of the contact, relaxed in r²SCAN+rVV10 by our DFT code, with 0.1 eV of Gaussian smearing, from a structure that the learned potential PET-MAD had chosen and relaxed. The free sheet's HSE06 band edges, with spin–orbit shifts from r²SCAN in VASP, are placed by the electrostatic potential at the sheet's innermost atoms. The values are the cells' weighted mean.", "check_against_measurements": {"summary": "Against published spectra of 18 monolayers on clean conductors (such as those of Bruix et al.), hole barriers were 0.20 eV off (root mean square, and 0.64 at worst), and the change from one channel to another 0.13 eV off, while three monolayer transistors' electron barriers (Xing et al. and Liu et al.) were 0.16 to 0.63 eV under the calculated ones. The change from one contact to another is much less sure: in those spectra it was 0.23 eV off, no better than predicting no change (0.20), and in devices, mostly of thicker flakes that were calculated as one sheet, it was 0.34 eV off against 0.42, a gain that rests on one laboratory's series, with only 5 of 14 large calculated changes measured at half their size or more. One more measured contact gave no result, as its relaxation didn't settle. A later comparison, with one spectrum each of MoSSe, WSSe, PtTe₂, phosphorene, arsenene and PbI₂ (such as that of Sakano et al.), was worse: their hole barriers were 0.38 eV off (0.73 for phosphorene), and a change of channel 0.41 eV, against 0.73 for predicting none. Beyond those, only the dichalcogenides of Mo and W, PtSe₂, InSe and GaSe were compared. The other properties, the metallic compounds and most of the other contacts weren't.", "properties": {"electron barrier": {"bar": "missed, with an error of 0.23 eV in a change of contact in spectra, against 0.20 for predicting no change, though it met the bar in devices and, over all the spectra, for a change of channel", "least_change_taken_as_resolved": "0.45 eV"}, "hole barrier": {"bar": "missed, with an error of 0.23 eV in a change of contact in spectra, against 0.20 for predicting no change, though it met the bar in devices and, over all the spectra, for a change of channel", "least_change_taken_as_resolved": "0.45 eV"}}, "failed": {"a barrier's change between two contacts, against spectra": "an error in a change of 0.23 eV, against a bar of 0.40 and 0.20 for predicting no change, though it beat that against devices"}}, "limits": "This is an ideal, clean and static contact to an undoped sheet, unlike a metal that is evaporated straight onto one. The free sheet's edges are moved rigidly, which leaves out the contact's screening of the gap and the mixing of their states. Barriers read from transistors can be far lower. Only pure Fe, Co and Ni have spin, and no charge density wave is looked for. The sheet can shift one thin slab's work function by up to about 0.3 eV.", "notes": ["a spacing that is marked as unreliable counted the atoms within 0.9 Å of the sheet's lowest, and the one beside it is of its whole lowest plane"], "caution": "Some of these results are doubtful; see the notes after them.", "definitions": "The electron barrier is the sheet's conduction edge less the Fermi level, and the hole barrier the Fermi level less its valence edge. The spacing is between the two facing planes of atoms. The work of separation parts the two without letting either relax.", "free_sheet": {"structure": "2H", "lattice_A": [3.304, 3.304], "ionisation_energy_eV": 5.622, "electron_affinity_eV": 3.817}, "values": {"electron_barrier_eV": 0.924, "hole_barrier_eV": 0.881, "work_function_of_slab_underside_eV": 3.875, "vacuum_level_change_on_adding_sheet_eV": 0.75, "rigid_work_of_separation_J_per_m2": 2.873, "spacing_between_outer_planes_A": 2.071}, "cells": [{"contact_thickness": "6 planes", "contact_strains": [0.0178, -0.0206], "area_A2": 132.33, "weight": 0.5, "values": {"electron_barrier_eV": 0.946, "hole_barrier_eV": 0.859, "work_function_of_slab_underside_eV": 3.873, "vacuum_level_change_on_adding_sheet_eV": 0.767, "rigid_work_of_separation_J_per_m2": 2.973, "spacing_between_outer_planes_A": 2.082}, "largest_force_eV_per_A": 0.037, "structure_from_learned_potential": {"cell_A": [[-1.652, 8.583, 0.0], [-14.866, -2.861, 0.0], [0.0, 0.0, 27.036]], "symbols": ["Mo", "Se", "Se", "Mo", "Se", "Se", "Mo", "Se", "Se", "Mo", "Se", "Se", "Mo", "Se", "Se", "Mo", "Se", "Se", "Mo", "Se", "Se", "Mo", "Se", "Se", "Mo", "Se", "Se", "Mo", "Se", "Se", "Mo", "Se", "Se", "Mo", "Se", "Se", "Mo", "Se", "Se", "Mo", "Se", "Se", "V", "V", "V", "V", "V", "V", "V", "V", "V", "V", "V", "V", "V", "V", "V", "V", "V", "V", "V", "V", "V", "V", "V", "V", "V", "V", "V", "V", "V", "V", "V", "V", "V", "V", "V", "V", "V", "V", "V", "V", "V", "V", "V", "V", "V", "V", "V", "V", "V", "V", "V", "V", "V", "V", "V", "V", "V", "V", "V", "V", "V", "V", "V", "V", "V", "V", "V", "V", "V", "V", "V", "V", "V", "V", "V", "V", "V", "V", "V", "V", "V", "V", "V", "V", "V", "V", "V", "V", "V", "V"], "positions_A": [[-27.889, 3.814, 18.181], [-27.866, 5.685, 19.808], [-27.838, 5.61, 16.304], [-29.543, 6.615, 18.204], [-29.496, 8.523, 19.883], [-29.592, 8.536, 16.583], [-24.574, 3.889, 18.216], [-24.613, 5.756, 19.837], [-24.529, 5.721, 16.329], [-26.243, 6.61, 18.151], [-26.272, 8.548, 19.802], [-26.245, 8.633, 16.555], [-27.943, 9.54, 18.206], [-27.892, 11.474, 19.78], [-28.075, 11.034, 15.558], [-21.286, 3.838, 18.375], [-21.376, 5.756, 19.947], [-21.183, 6.029, 15.492], [-22.956, 6.679, 18.234], [-23.027, 8.562, 19.899], [-22.936, 8.677, 16.579], [-24.616, 9.607, 18.238], [-24.659, 11.474, 19.917], [-24.506, 11.575, 16.539], [-18.01, 3.82, 18.41], [-17.974, 5.745, 20.032], [-18.087, 5.637, 16.654], [-19.65, 6.65, 18.405], [-19.651, 8.57, 20.023], [-19.661, 8.549, 16.732], [-21.305, 9.525, 18.362], [-21.335, 11.433, 20.036], [-21.284, 11.493, 16.702], [-14.66, 3.794, 18.306], [-14.631, 5.746, 19.88], [-14.765, 5.66, 16.544], [-16.371, 6.66, 18.29], [-16.274, 8.557, 19.929], [-16.413, 8.545, 16.585], [-17.992, 9.514, 18.358], [-17.945, 11.438, 20.007], [-18.033, 11.426, 16.731], [-12.988, 3.58, 14.216], [-9.986, 3.872, 14.242], [-7.121, 4.276, 14.421], [-4.194, 5.195, 14.294], [-1.174, 5.83, 14.25], [-12.723, 0.757, 14.494], [-9.62, 1.023, 14.651], [-6.633, 1.408, 14.52], [-3.524, 2.248, 14.278], [-0.566, 2.846, 14.201], [-11.757, -2.02, 14.533], [-8.633, -1.551, 14.388], [-5.906, -1.486, 14.315], [-2.738, -0.68, 14.37], [0.131, 0.075, 14.497], [-11.756, 5.223, 12.882], [-8.793, 5.654, 12.847], [-5.808, 6.224, 12.877], [-2.831, 6.861, 12.878], [-14.769, 4.643, 12.934], [-11.274, 2.278, 12.974], [-8.252, 2.766, 12.965], [-5.305, 3.39, 12.958], [-2.335, 4.028, 12.908], [-14.254, 1.761, 12.888], [-10.662, -0.506, 12.951], [-7.706, -0.022, 12.842], [-4.741, 0.514, 12.885], [-1.746, 1.126, 12.936], [-13.638, -1.108, 12.977], [-8.92, -1.717, 11.432], [-5.947, -1.144, 11.432], [-2.973, -0.572, 11.432], [0.0, 0.0, 11.432], [-11.893, -2.289, 11.432], [-10.021, 4.005, 11.432], [-7.048, 4.578, 11.432], [-4.074, 5.15, 11.432], [-1.101, 5.722, 11.432], [-12.994, 3.433, 11.432], [-9.47, 1.144, 11.432], [-6.497, 1.717, 11.432], [-3.524, 2.289, 11.432], [-0.551, 2.861, 11.432], [-12.444, 0.572, 11.432], [-7.708, 0.0, 9.855], [-4.735, 0.572, 9.855], [-1.762, 1.144, 9.855], [-13.655, -1.144, 9.855], [-10.682, -0.572, 9.855], [-8.81, 5.722, 9.855], [-5.836, 6.294, 9.855], [-2.863, 6.866, 9.855], [-14.756, 4.578, 9.855], [-11.783, 5.15, 9.855], [-8.259, 2.861, 9.855], [-5.286, 3.433, 9.855], [-2.313, 4.005, 9.855], [-14.206, 1.717, 9.855], [-11.232, 2.289, 9.855], [-6.497, 1.717, 8.351], [-3.524, 2.289, 8.351], [-0.551, 2.861, 8.351], [-12.444, 0.572, 8.351], [-9.47, 1.144, 8.351], [-5.947, -1.144, 8.351], [-2.973, -0.572, 8.351], [0.0, 0.0, 8.351], [-11.893, -2.289, 8.351], [-8.92, -1.717, 8.351], [-7.048, 4.578, 8.351], [-4.074, 5.15, 8.351], [-1.101, 5.722, 8.351], [-12.994, 3.433, 8.351], [-10.021, 4.005, 8.351], [-5.286, 3.433, 7.0], [-2.313, 4.005, 7.0], [-14.206, 1.717, 7.0], [-11.232, 2.289, 7.0], [-8.259, 2.861, 7.0], [-4.735, 0.572, 7.0], [-1.762, 1.144, 7.0], [-13.655, -1.144, 7.0], [-10.682, -0.572, 7.0], [-7.708, 0.0, 7.0], [-5.836, 6.294, 7.0], [-2.863, 6.866, 7.0], [-14.756, 4.578, 7.0], [-11.783, 5.15, 7.0], [-8.81, 5.722, 7.0]]}, "structure_after_dft": {"cell_A": [[-1.652, 8.583, 0.0], [-14.866, -2.861, 0.0], [0.0, 0.0, 27.036]], "symbols": ["Mo", "Se", "Se", "Mo", "Se", "Se", "Mo", "Se", "Se", "Mo", "Se", "Se", "Mo", "Se", "Se", "Mo", "Se", "Se", "Mo", "Se", "Se", "Mo", "Se", "Se", "Mo", "Se", "Se", "Mo", "Se", "Se", "Mo", "Se", "Se", "Mo", "Se", "Se", "Mo", "Se", "Se", "Mo", "Se", "Se", "V", "V", "V", "V", "V", "V", "V", "V", "V", "V", "V", "V", "V", "V", "V", "V", "V", "V", "V", "V", "V", "V", "V", "V", "V", "V", "V", "V", "V", "V", "V", "V", "V", "V", "V", "V", "V", "V", "V", "V", "V", "V", "V", "V", "V", "V", "V", "V", "V", "V", "V", "V", "V", "V", "V", "V", "V", "V", "V", "V", "V", "V", "V", "V", "V", "V", "V", "V", "V", "V", "V", "V", "V", "V", "V", "V", "V", "V", "V", "V", "V", "V", "V", "V", "V", "V", "V", "V", "V", "V"], "positions_A": [[-27.794, 3.916, 18.246], [-27.852, 5.719, 19.927], [-27.791, 5.618, 16.369], [-29.501, 6.612, 18.249], [-29.451, 8.564, 19.898], [-29.591, 8.499, 16.625], [-24.585, 4.109, 18.159], [-24.604, 5.798, 19.936], [-24.352, 5.659, 15.679], [-26.239, 6.555, 18.251], [-26.248, 8.588, 19.81], [-26.214, 8.534, 16.574], [-27.919, 9.544, 18.176], [-27.774, 11.51, 19.747], [-28.146, 10.921, 15.516], [-21.17, 3.948, 18.359], [-21.393, 5.805, 19.972], [-21.081, 6.08, 15.412], [-23.018, 6.663, 18.252], [-22.996, 8.588, 19.883], [-22.9, 8.643, 16.597], [-24.585, 9.568, 18.199], [-24.643, 11.551, 19.812], [-24.447, 11.641, 16.581], [-17.956, 3.801, 18.414], [-17.969, 5.731, 20.047], [-18.018, 5.631, 16.66], [-19.642, 6.563, 18.391], [-19.649, 8.541, 19.996], [-19.606, 8.518, 16.736], [-21.266, 9.548, 18.327], [-21.322, 11.437, 20.027], [-21.234, 11.531, 16.656], [-14.65, 3.771, 18.326], [-14.571, 5.744, 19.914], [-14.698, 5.696, 16.653], [-16.344, 6.658, 18.335], [-16.265, 8.564, 19.971], [-16.371, 8.54, 16.658], [-17.961, 9.528, 18.379], [-17.923, 11.434, 20.046], [-18.0, 11.419, 16.719], [-13.025, 3.384, 14.197], [-9.971, 3.818, 14.218], [-7.063, 4.409, 14.384], [-4.066, 5.083, 14.264], [-1.058, 5.712, 14.204], [-12.591, 0.564, 14.389], [-9.621, 1.156, 14.469], [-6.431, 1.664, 14.394], [-3.378, 2.251, 14.23], [-0.524, 2.818, 14.231], [-11.913, -2.194, 14.431], [-8.876, -1.733, 14.156], [-5.953, -1.41, 14.305], [-2.709, -0.737, 14.276], [0.12, -0.004, 14.446], [-11.796, 5.137, 12.826], [-8.805, 5.67, 12.845], [-5.824, 6.227, 12.874], [-2.805, 6.832, 12.864], [-14.756, 4.59, 12.908], [-11.264, 2.262, 12.882], [-8.24, 2.825, 12.89], [-5.263, 3.406, 12.897], [-2.291, 3.996, 12.853], [-14.226, 1.708, 12.842], [-10.702, -0.552, 12.898], [-7.706, -0.0, 12.894], [-4.702, 0.528, 12.843], [-1.725, 1.114, 12.888], [-13.651, -1.151, 12.901], [-8.92, -1.717, 11.419], [-5.947, -1.144, 11.419], [-2.973, -0.572, 11.419], [0.0, 0.0, 11.419], [-11.893, -2.289, 11.419], [-10.021, 4.005, 11.419], [-7.048, 4.578, 11.419], [-4.074, 5.15, 11.419], [-1.101, 5.722, 11.419], [-12.994, 3.433, 11.419], [-9.47, 1.144, 11.419], [-6.497, 1.717, 11.419], [-3.524, 2.289, 11.419], [-0.551, 2.861, 11.419], [-12.444, 0.572, 11.419], [-7.708, 0.0, 9.872], [-4.735, 0.572, 9.872], [-1.762, 1.144, 9.872], [-13.655, -1.144, 9.872], [-10.682, -0.572, 9.872], [-8.81, 5.722, 9.872], [-5.836, 6.294, 9.872], [-2.863, 6.866, 9.872], [-14.756, 4.578, 9.872], [-11.783, 5.15, 9.872], [-8.259, 2.861, 9.872], [-5.286, 3.433, 9.872], [-2.313, 4.005, 9.872], [-14.206, 1.717, 9.872], [-11.232, 2.289, 9.872], [-6.497, 1.717, 8.388], [-3.524, 2.289, 8.388], [-0.551, 2.861, 8.388], [-12.444, 0.572, 8.388], [-9.47, 1.144, 8.388], [-5.947, -1.144, 8.388], [-2.973, -0.572, 8.388], [0.0, 0.0, 8.388], [-11.893, -2.289, 8.388], [-8.92, -1.717, 8.388], [-7.048, 4.578, 8.388], [-4.074, 5.15, 8.388], [-1.101, 5.722, 8.388], [-12.994, 3.433, 8.388], [-10.021, 4.005, 8.388], [-5.286, 3.433, 7.08], [-2.313, 4.005, 7.08], [-14.206, 1.717, 7.08], [-11.232, 2.289, 7.08], [-8.259, 2.861, 7.08], [-4.735, 0.572, 7.08], [-1.762, 1.144, 7.08], [-13.655, -1.144, 7.08], [-10.682, -0.572, 7.08], [-7.708, 0.0, 7.08], [-5.836, 6.294, 7.08], [-2.863, 6.866, 7.08], [-14.756, 4.578, 7.08], [-11.783, 5.15, 7.08], [-8.81, 5.722, 7.08]]}}, {"contact_thickness": "7 planes", "contact_strains": [0.0178, -0.0206], "area_A2": 132.33, "weight": 0.5, "values": {"electron_barrier_eV": 0.902, "hole_barrier_eV": 0.903, "work_function_of_slab_underside_eV": 3.877, "vacuum_level_change_on_adding_sheet_eV": 0.734, "rigid_work_of_separation_J_per_m2": 2.774, "spacing_between_outer_planes_A": 2.061}, "largest_force_eV_per_A": 0.039, "structure_from_learned_potential": {"cell_A": [[-1.652, 8.583, 0.0], [-14.866, -2.861, 0.0], [0.0, 0.0, 28.547]], "symbols": ["Mo", "Se", "Se", "Mo", "Se", "Se", "Mo", "Se", "Se", "Mo", "Se", "Se", "Mo", "Se", "Se", "Mo", "Se", "Se", "Mo", "Se", "Se", "Mo", "Se", "Se", "Mo", "Se", "Se", "Mo", "Se", "Se", "Mo", "Se", "Se", "Mo", "Se", "Se", "Mo", "Se", "Se", "Mo", "Se", "Se", "V", "V", "V", "V", "V", "V", "V", "V", "V", "V", "V", "V", "V", "V", "V", "V", "V", "V", "V", "V", "V", "V", "V", "V", "V", "V", "V", "V", "V", "V", "V", "V", "V", "V", "V", "V", "V", "V", "V", "V", "V", "V", "V", "V", "V", "V", "V", "V", "V", "V", "V", "V", "V", "V", "V", "V", "V", "V", "V", "V", "V", "V", "V", "V", "V", "V", "V", "V", "V", "V", "V", "V", "V", "V", "V", "V", "V", "V", "V", "V", "V", "V", "V", "V", "V", "V", "V", "V", "V", "V", "V", "V", "V", "V", "V", "V", "V", "V", "V", "V", "V", "V", "V", "V", "V"], "positions_A": [[-27.893, 3.817, 19.695], [-27.872, 5.69, 21.32], [-27.843, 5.619, 17.822], [-29.546, 6.622, 19.715], [-29.5, 8.527, 21.395], [-29.592, 8.545, 18.092], [-24.575, 3.886, 19.738], [-24.616, 5.76, 21.355], [-24.537, 5.726, 17.868], [-26.248, 6.62, 19.669], [-26.275, 8.555, 21.319], [-26.248, 8.64, 18.069], [-27.945, 9.547, 19.722], [-27.899, 11.477, 21.298], [-28.069, 11.047, 17.068], [-21.29, 3.842, 19.888], [-21.376, 5.759, 21.464], [-21.184, 6.025, 17.005], [-22.955, 6.684, 19.753], [-23.028, 8.567, 21.415], [-22.939, 8.676, 18.09], [-24.618, 9.61, 19.753], [-24.658, 11.476, 21.436], [-24.511, 11.578, 18.054], [-18.011, 3.824, 19.921], [-17.975, 5.75, 21.541], [-18.089, 5.641, 18.166], [-19.654, 6.654, 19.917], [-19.652, 8.573, 21.534], [-19.665, 8.552, 18.242], [-21.308, 9.526, 19.874], [-21.336, 11.436, 21.547], [-21.288, 11.495, 18.216], [-14.662, 3.8, 19.816], [-14.635, 5.751, 21.392], [-14.764, 5.664, 18.051], [-16.371, 6.664, 19.798], [-16.278, 8.56, 21.437], [-16.416, 8.551, 18.092], [-17.995, 9.518, 19.866], [-17.947, 11.442, 21.517], [-18.035, 11.431, 18.241], [-12.983, 3.594, 15.724], [-9.986, 3.88, 15.756], [-7.132, 4.261, 15.936], [-4.204, 5.196, 15.807], [-1.184, 5.846, 15.759], [-12.726, 0.771, 16.011], [-9.621, 1.023, 16.176], [-6.652, 1.378, 16.04], [-3.53, 2.243, 15.789], [-0.564, 2.847, 15.706], [-11.746, -2.003, 16.05], [-8.611, -1.53, 15.914], [-5.894, -1.499, 15.832], [-2.736, -0.684, 15.886], [0.134, 0.082, 16.013], [-11.754, 5.233, 14.394], [-8.793, 5.654, 14.357], [-5.81, 6.223, 14.386], [-2.835, 6.862, 14.384], [-14.769, 4.647, 14.446], [-11.274, 2.28, 14.489], [-8.254, 2.761, 14.478], [-5.308, 3.388, 14.472], [-2.338, 4.029, 14.42], [-14.256, 1.766, 14.4], [-10.657, -0.499, 14.461], [-7.705, -0.025, 14.344], [-4.746, 0.512, 14.398], [-1.75, 1.125, 14.451], [-13.634, -1.106, 14.492], [-8.92, -1.717, 12.924], [-5.947, -1.144, 12.924], [-2.973, -0.572, 12.924], [0.0, 0.0, 12.924], [-11.893, -2.289, 12.924], [-10.021, 4.005, 12.924], [-7.048, 4.578, 12.924], [-4.074, 5.15, 12.924], [-1.101, 5.722, 12.924], [-12.994, 3.433, 12.924], [-9.47, 1.144, 12.924], [-6.497, 1.717, 12.924], [-3.524, 2.289, 12.924], [-0.551, 2.861, 12.924], [-12.444, 0.572, 12.924], [-7.708, 0.0, 11.407], [-4.735, 0.572, 11.407], [-1.762, 1.144, 11.407], [-13.655, -1.144, 11.407], [-10.682, -0.572, 11.407], [-8.81, 5.722, 11.407], [-5.836, 6.294, 11.407], [-2.863, 6.866, 11.407], [-14.756, 4.578, 11.407], [-11.783, 5.15, 11.407], [-8.259, 2.861, 11.407], [-5.286, 3.433, 11.407], [-2.313, 4.005, 11.407], [-14.206, 1.717, 11.407], [-11.232, 2.289, 11.407], [-6.497, 1.717, 9.867], [-3.524, 2.289, 9.867], [-0.551, 2.861, 9.867], [-12.444, 0.572, 9.867], [-9.47, 1.144, 9.867], [-5.947, -1.144, 9.867], [-2.973, -0.572, 9.867], [0.0, 0.0, 9.867], [-11.893, -2.289, 9.867], [-8.92, -1.717, 9.867], [-7.048, 4.578, 9.867], [-4.074, 5.15, 9.867], [-1.101, 5.722, 9.867], [-12.994, 3.433, 9.867], [-10.021, 4.005, 9.867], [-5.286, 3.433, 8.351], [-2.313, 4.005, 8.351], [-14.206, 1.717, 8.351], [-11.232, 2.289, 8.351], [-8.259, 2.861, 8.351], [-4.735, 0.572, 8.351], [-1.762, 1.144, 8.351], [-13.655, -1.144, 8.351], [-10.682, -0.572, 8.351], [-7.708, 0.0, 8.351], [-5.836, 6.294, 8.351], [-2.863, 6.866, 8.351], [-14.756, 4.578, 8.351], [-11.783, 5.15, 8.351], [-8.81, 5.722, 8.351], [-4.074, 5.15, 7.0], [-15.968, 2.861, 7.0], [-12.994, 3.433, 7.0], [-10.021, 4.005, 7.0], [-7.048, 4.578, 7.0], [-3.524, 2.289, 7.0], [-15.417, 0.0, 7.0], [-12.444, 0.572, 7.0], [-9.47, 1.144, 7.0], [-6.497, 1.717, 7.0], [-2.973, -0.572, 7.0], [-14.866, -2.861, 7.0], [-11.893, -2.289, 7.0], [-8.92, -1.717, 7.0], [-5.947, -1.144, 7.0]]}, "structure_after_dft": {"cell_A": [[-1.652, 8.583, 0.0], [-14.866, -2.861, 0.0], [0.0, 0.0, 28.547]], "symbols": ["Mo", "Se", "Se", "Mo", "Se", "Se", "Mo", "Se", "Se", "Mo", "Se", "Se", "Mo", "Se", "Se", "Mo", "Se", "Se", "Mo", "Se", "Se", "Mo", "Se", "Se", "Mo", "Se", "Se", "Mo", "Se", "Se", "Mo", "Se", "Se", "Mo", "Se", "Se", "Mo", "Se", "Se", "Mo", "Se", "Se", "V", "V", "V", "V", "V", "V", "V", "V", "V", "V", "V", "V", "V", "V", "V", "V", "V", "V", "V", "V", "V", "V", "V", "V", "V", "V", "V", "V", "V", "V", "V", "V", "V", "V", "V", "V", "V", "V", "V", "V", "V", "V", "V", "V", "V", "V", "V", "V", "V", "V", "V", "V", "V", "V", "V", "V", "V", "V", "V", "V", "V", "V", "V", "V", "V", "V", "V", "V", "V", "V", "V", "V", "V", "V", "V", "V", "V", "V", "V", "V", "V", "V", "V", "V", "V", "V", "V", "V", "V", "V", "V", "V", "V", "V", "V", "V", "V", "V", "V", "V", "V", "V", "V", "V", "V"], "positions_A": [[-27.806, 3.826, 19.659], [-27.884, 5.702, 21.297], [-27.89, 5.649, 17.834], [-29.569, 6.647, 19.696], [-29.508, 8.563, 21.378], [-29.621, 8.571, 18.073], [-24.713, 3.952, 19.669], [-24.648, 5.796, 21.318], [-24.537, 5.812, 17.848], [-26.28, 6.654, 19.632], [-26.299, 8.606, 21.29], [-26.286, 8.684, 18.06], [-27.987, 9.622, 19.704], [-27.889, 11.504, 21.343], [-28.101, 11.023, 16.968], [-21.186, 3.963, 19.87], [-21.428, 5.806, 21.505], [-21.166, 6.005, 16.892], [-22.967, 6.773, 19.76], [-23.056, 8.644, 21.411], [-22.95, 8.712, 18.056], [-24.627, 9.629, 19.709], [-24.677, 11.57, 21.329], [-24.496, 11.69, 18.079], [-18.002, 3.816, 19.906], [-18.014, 5.765, 21.512], [-18.09, 5.644, 18.146], [-19.736, 6.567, 19.873], [-19.703, 8.552, 21.477], [-19.692, 8.528, 18.212], [-21.344, 9.57, 19.828], [-21.351, 11.452, 21.538], [-21.275, 11.555, 18.151], [-14.689, 3.805, 19.799], [-14.616, 5.779, 21.355], [-14.79, 5.687, 18.045], [-16.388, 6.687, 19.789], [-16.306, 8.585, 21.426], [-16.445, 8.571, 18.116], [-18.022, 9.539, 19.853], [-17.959, 11.45, 21.523], [-18.054, 11.436, 18.211], [-13.037, 3.527, 15.66], [-10.018, 3.795, 15.695], [-7.13, 4.264, 15.897], [-4.139, 5.009, 15.8], [-1.1, 5.766, 15.714], [-12.691, 0.709, 15.914], [-9.601, 1.116, 16.147], [-6.631, 1.414, 15.985], [-3.461, 2.216, 15.726], [-0.556, 2.835, 15.701], [-11.819, -2.007, 16.012], [-8.638, -1.525, 15.889], [-5.89, -1.556, 15.777], [-2.733, -0.794, 15.805], [0.086, 0.03, 15.973], [-11.767, 5.213, 14.347], [-8.817, 5.638, 14.336], [-5.812, 6.191, 14.366], [-2.823, 6.832, 14.372], [-14.778, 4.634, 14.406], [-11.284, 2.269, 14.406], [-8.262, 2.761, 14.426], [-5.306, 3.362, 14.415], [-2.315, 4.003, 14.364], [-14.244, 1.743, 14.343], [-10.655, -0.508, 14.439], [-7.69, -0.027, 14.34], [-4.734, 0.495, 14.344], [-1.745, 1.108, 14.403], [-13.637, -1.127, 14.442], [-8.92, -1.717, 12.908], [-5.947, -1.144, 12.908], [-2.973, -0.572, 12.908], [0.0, 0.0, 12.908], [-11.893, -2.289, 12.908], [-10.021, 4.005, 12.908], [-7.048, 4.578, 12.908], [-4.074, 5.15, 12.908], [-1.101, 5.722, 12.908], [-12.994, 3.433, 12.908], [-9.47, 1.144, 12.908], [-6.497, 1.717, 12.908], [-3.524, 2.289, 12.908], [-0.551, 2.861, 12.908], [-12.444, 0.572, 12.908], [-7.708, 0.0, 11.413], [-4.735, 0.572, 11.413], [-1.762, 1.144, 11.413], [-13.655, -1.144, 11.413], [-10.682, -0.572, 11.413], [-8.81, 5.722, 11.413], [-5.836, 6.294, 11.413], [-2.863, 6.866, 11.413], [-14.756, 4.578, 11.413], [-11.783, 5.15, 11.413], [-8.259, 2.861, 11.413], [-5.286, 3.433, 11.413], [-2.313, 4.005, 11.413], [-14.206, 1.717, 11.413], [-11.232, 2.289, 11.413], [-6.497, 1.717, 9.89], [-3.524, 2.289, 9.89], [-0.551, 2.861, 9.89], [-12.444, 0.572, 9.89], [-9.47, 1.144, 9.89], [-5.947, -1.144, 9.89], [-2.973, -0.572, 9.89], [0.0, 0.0, 9.89], [-11.893, -2.289, 9.89], [-8.92, -1.717, 9.89], [-7.048, 4.578, 9.89], [-4.074, 5.15, 9.89], [-1.101, 5.722, 9.89], [-12.994, 3.433, 9.89], [-10.021, 4.005, 9.89], [-5.286, 3.433, 8.399], [-2.313, 4.005, 8.399], [-14.206, 1.717, 8.399], [-11.232, 2.289, 8.399], [-8.259, 2.861, 8.399], [-4.735, 0.572, 8.399], [-1.762, 1.144, 8.399], [-13.655, -1.144, 8.399], [-10.682, -0.572, 8.399], [-7.708, 0.0, 8.399], [-5.836, 6.294, 8.399], [-2.863, 6.866, 8.399], [-14.756, 4.578, 8.399], [-11.783, 5.15, 8.399], [-8.81, 5.722, 8.399], [-4.074, 5.15, 7.092], [-15.968, 2.861, 7.092], [-12.994, 3.433, 7.092], [-10.021, 4.005, 7.092], [-7.048, 4.578, 7.092], [-3.524, 2.289, 7.092], [-15.417, 0.0, 7.092], [-12.444, 0.572, 7.092], [-9.47, 1.144, 7.092], [-6.497, 1.717, 7.092], [-2.973, -0.572, 7.092], [-14.866, -2.861, 7.092], [-11.893, -2.289, 7.092], [-8.92, -1.717, 7.092], [-5.947, -1.144, 7.092]]}}], "notes_on_the_results": {"notes": ["in the first cell, the atoms of the sheet's lowest plane differ in height by 1.3 Å, so the barriers are means over unlike places", "in the second cell, the atoms of the sheet's lowest plane differ in height by 1.3 Å, so the barriers are means over unlike places", "a bond in the sheet has changed by over 10%, so the barriers only say where the free sheet's edges would lie"]}, "run_times": ["starting structure from the learned potential PET-MAD, 2 runs (132 to 147 atoms): 171 to 172 s each on 16 vCPUs (AMD EPYC).", "r²SCAN+rVV10 relaxation in our DFT code, 2 runs (132 to 147 atoms): 1,967 to 2,565 s each on 60 vCPUs (AMD EPYC).", "r²SCAN+rVV10 single point in our DFT code, 2 runs (132 to 147 atoms): 289 to 295 s each on 60 vCPUs (AMD EPYC).", "r²SCAN+rVV10 single points on the whole and its two parts in our DFT code, 2 runs (132 to 147 atoms): 376 to 603 s each on 60 vCPUs (AMD EPYC)."]}